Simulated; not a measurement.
{"formula": "Ba2MgTe3", "space_group": "Pnma", "property": "spin–orbit splittings at the band edges", "method": {"name": "r²SCAN with spin–orbit coupling", "program": "dft", "known_error": "In our tests on 11 semiconductors with no atom heavier than tellurium, r²SCAN's split-off energies were typically 5% under the measured ones (in Carrier and Wei, arXiv:cond-mat/0403409), while its gaps are usually too narrow, and its spin splittings have had only one test against measurement (Sakano et al., arXiv:1205.3005)."}, "notes": ["The bands, and so the gap, were made self-consistent with spin–orbit coupling, with no atom moved.", "The crystal has an inversion, which with time reversal keeps every level twofold, so no band's spins are split.", "The remaining notes are on the crystal's structure and ground state.", "The gap in r²SCAN+rVV10 is typically 20 to 30% too narrow, by our tests.", "With spin–orbit coupling a gap in r²SCAN+rVV10 is usually too narrow, so it needn't be nearer the real one than the gap without."], "caution": "The crystal's structure or ground state is in some doubt; see the notes after the results.", "structure": {"cell": {"a": 9.81, "b": 4.764, "c": 19.089}, "sites": [["Ba", "4c", 0.0759, 0.25, 0.2131], ["Ba", "4c", 0.2419, 0.25, 0.9588], ["Mg", "4c", 0.1282, 0.25, 0.6343], ["Te", "4c", 0.0085, 0.25, 0.4021], ["Te", "4c", 0.189, 0.25, 0.7762], ["Te", "4c", 0.3822, 0.25, 0.5721]], "relaxed_in": "r²SCAN+rVV10", "starting_structure": "a calculated one from the Alexandria database"}, "values": {"r²SCAN_gap_without_the_coupling_eV": 1.93, "r²SCAN_gap_with_the_coupling_eV": 1.7, "valence_top_at": "Γ", "conduction_bottom_at": "Γ", "valence_spin_splitting_meV": 0, "valence_spin_splitting_coefficient_α_eV_Å": 0, "conduction_spin_splitting_meV": 0, "conduction_spin_splitting_coefficient_α_eV_Å": 0}, "ground_state": {"method": "r²SCAN+rVV10", "program": "dft", "energy_above_hull_meV_per_atom": 0, "magnetic_order": "none"}, "notes_on_the_results": {"notes": ["Without the coupling, neither edge is a threefold level that lies clear of the other bands, so no split-off energy is given.", "The remaining notes are on the crystal's structure and ground state.", "The ground state's band edges weren't searched for again with spin–orbit coupling, so its gap with that may be too wide."]}, "run_times": {"this_property": ["r²SCAN single point (24 atoms, 12 k-points): 21 s on 4 vCPUs (AMD EPYC).", "r²SCAN single point (24 atoms, 40 k-points): 16 s on 16 vCPUs (Intel Xeon).", "r²SCAN single point with band energies (24 atoms, 12 k-points, bands at 36 k-points): 28 s on 16 vCPUs (AMD EPYC).", "r²SCAN single point with band energies (24 atoms, 12 k-points, bands at 4 k-points): 22 s on 4 vCPUs (AMD EPYC).", "r²SCAN+SOC single point with band energies (24 atoms, 12 k-points, with a search for the band edges over many further k-points): 40 s on 16 vCPUs (AMD EPYC).", "Together these used 25 vCPU-minutes."]}}